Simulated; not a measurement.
{"formula": "Sr2PtGa", "space_group": "P2_1/m", "property": "Bader charges", "method": {"name": "r²SCAN, with Bader's analysis of the density", "program": "our DFT code", "known_error": "In our tests on over 100 crystals, our DFT code's and VASP's mean charges of an element differed by 0.01 e in the median, and by about 0.3 e at most, in perchlorates, where our DFT code's match a calculation with all the electrons."}, "notes": ["A Bader charge is not an oxidation state: in a salt it's usually smaller, and in an alloy it also counts how the atoms share the space.", "Our own script averages the atoms' charges, and gives any maximum of the density on a bond between two like atoms of a non-metal or metalloid to those atoms.", "Electrons between the atoms, as in an electride, count as an atom's unless the density has a maximum there.", "The values leave out spin–orbit coupling."], "caution": "The crystal's structure or ground state is in some doubt; see the notes after the results.", "structure": {"cell": {"a": 6.066, "b": 4.392, "c": 8.995, "beta": 104.56}, "sites": [["Sr", "2e", 0.2061, 0.25, 0.4265], ["Sr", "2e", 0.7255, 0.25, 0.93], ["Pt", "2e", 0.1679, 0.25, 0.7764], ["Ga", "2e", 0.6657, 0.25, 0.275]], "relaxed_in": "r²SCAN", "starting_structure": "a calculated one from the Alexandria database"}, "values": {"mean_charges_e": {"Sr": 1.31, "Pt": -1.87, "Ga": -0.74}, "mean_basin_volumes_Å3": {"Sr": 22.2, "Pt": 39.4, "Ga": 32.2}}, "ground_state": {"method": "r²SCAN", "program": "our DFT code", "energy_above_hull_meV_per_atom": 11, "magnetic_order": "ferromagnetic", "kind_of_order_is_decided_in_this_method": false}, "notes_on_the_results": {"notes": ["The remaining notes are on the crystal's structure and ground state.", "The magnetic order is undecided, since the lowest states are too close to rank with confidence. DFT often gives a metal weak moments that the real one lacks, so this one's may not be real."]}, "run_times": {"this_property": ["Our DFT code, r²SCAN single point with Bader charges (8 atoms, 384 k-points, spin-polarised): 50 s on 16 vCPUs (AMD EPYC)."]}}